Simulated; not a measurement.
{"reaction": "SiH2F2 → SiH2F + F", "what": "Loss of F from difluorosilane as a radical, in the gas", "about": "Each species is calculated as one uncharged molecule in vacuum, in its lowest form found, whatever its form in a real solid, liquid or vapour. Molecules are chosen to fill series, and some have never been made.", "series": ["Loss of F from MH2F2 as a radical, in the gas", "Loss of X from SiH2X2 as a radical, in the gas", "Loss of F from SiF2Z2 as a radical, in the gas", "Loss of F from SiFₙH₄₋ₙ as a radical, in the gas"], "method": {"program": "The DFT code, in Gaussian basis sets, with all electrons and scalar relativity (X2C).", "structures": "Shapes, conformers and spins were searched with the learned potential OrbMol-v2. The lowest few of each spin were then relaxed in PBE0-D3(BJ), which also gave the harmonic vibrations. That used x2c-TZVPPall on C and H, and the energies' basis on other atoms.", "energies": "Single points on those structures, each with a search for lower electronic states, in x2c-TZVPPall (quadruple zeta from K on) with added diffuse functions, and with no counterpoise correction. Open shells are unrestricted, and so is a singlet where that lowers it. Each species has the spin that is lowest in ωB97M-V, which is the main method. ωB97M(2) is a double hybrid.", "CCSD(T)": "On restricted Hartree–Fock orbitals, in x2c-TZVPPall, plus MP2's change on going to x2c-QZVPPall with added diffuse functions. Hf to Hg instead have cc-pwCVTZ-PP and cc-pwCVQZ-PP, with core potentials. The valence is correlated, with any shells just under it, and the rest is frozen. It isn't extrapolated to a complete basis.", "thermal_terms": "An ideal gas at 1 bar, of rigid rotors with PBE0-D3(BJ)'s unscaled harmonic vibrations. The entropy of modes under about 100 cm⁻¹ is damped by Grimme's formula. Only one conformer counts, so entropies and free energies of floppy molecules are rough. All the methods share these terms, and the spin–orbit shift.", "charges_and_bond_orders": "Intrinsic charges and spin populations come from the DFT code's own form of intrinsic atomic orbitals, and bond orders are Wiberg–Mayer indices in similar orbitals.", "spin_orbit_coupling": "Only degenerate radicals' first-order lowering is counted, from their PBE0 orbitals, or for a free atom from the DFT code's built-in PBE atom."}, "check_against_measurements": "On 36 measured main-group bond enthalpies (nearly all to H, halogens or alkyls, and none of them to Ga or In), ωB97M-V is off by a mean of 10 kJ/mol (3.1%), and passes the marks that were set beforehand. Its changes between like molecules are 18% off, and 40 of the 40 clear ones have the right sign. The other methods' mean errors are PBE0-D3(BJ) 4.7% on 39, r²SCAN-D4 5.4% on 39, ωB97M(2) 3.3%, CCSD(T) 3.3% on 38. Cases that the two ωB97M functionals were probably fitted to don't count for those.", "check_of_the_search": "Of 139 random reactions that were searched again, with 2.5 times the effort and other random starts, 0 of 263 species and 2 of 32 saddles came out over 4 kJ/mol lower. The largest fall in a barrier was 41 kJ/mol (13%). The reaction enthalpies moved by a mean of 0.1 kJ/mol (0.04%). That leaves out 1 whose repeat hadn't ended.", "products_less_reactants": {"enthalpy_at_298_K_kJ_per_mol": {"ωB97M-V": 663.0, "PBE0-D3(BJ)": 636.0, "r²SCAN-D4": 645.6, "ωB97M(2)": 660.8, "CCSD(T)": 665.2}, "agreement": "The 5 values agree on its sign. They span 29 kJ/mol, or 4% of ωB97M-V's.", "its_parts_kJ_per_mol": {"ωB97M-V electronic energy": 673.7, "spin–orbit shift": -1.7, "PBE0-D3(BJ) zero-point energy": -14.2, "heating to 298 K": 5.2}, "PBE0-D3(BJ)_entropy_at_298_K_J_per_mol_K": 146, "ωB97M-V_Gibbs_energy_at_1_bar_kJ_per_mol": {"298 K": 619, "500 K": 589, "700 K": 559}, "D3(BJ)_dispersion's_part_of_PBE0's_value_kJ_per_mol": 1.2}, "the_broken_bond_in_PBE0-D3(BJ)": {"ligand": "F", "distances_Å": {"Si–F": 1.586}, "bond_order": 0.68, "relaxed_force_constant_N_per_m": 554, "ligand's_intrinsic_charge_e": -0.56, "ligand's_Bader_charge_e": -0.85, "electronic_energy_to_part_the_unrelaxed_fragments_kJ_per_mol": 647, "their_relaxation_afterwards_kJ_per_mol": {"the rest": -2, "the ligand": 0}}, "ceilings_on_the_rate": {"method": "A rough ceiling, as no path was searched: the equilibrium constant, times the rate at which the two products would rejoin if every collision of hard spheres 5 Å across did so, and at most kT/h. A barrier to rejoining, a change of spin or the need to line up makes the real rate lower, perhaps by powers of ten. It's the forward rate alone, in the high-pressure limit, so a small molecule at a reactor's pressure can be far slower, and a surface far faster. The rates aren't checked against measurements, and an error of 10 kJ/mol changes one 8-fold at 300 °C. The methods share their entropies, whose error can be tenfold too, and isn't in the spread.", "200 °C": {"log10_of_the_rate_per_s": {"ωB97M-V": -55.5, "PBE0-D3(BJ)": -52.5, "r²SCAN-D4": -53.6, "ωB97M(2)": -55.3, "CCSD(T)": -55.7}, "spread_across_methods_in_powers_of_ten": 3.2, "in_ωB97M-V": {"set_by": "the products' parting", "ΔH_kJ_per_mol": 665, "log10_of_the_prefactor_of_exp(−ΔH/RT)_per_s": 17.9}}, "300 °C": {"log10_of_the_rate_per_s": {"ωB97M-V": -42.7, "PBE0-D3(BJ)": -40.3, "r²SCAN-D4": -41.2, "ωB97M(2)": -42.5, "CCSD(T)": -42.9}, "spread_across_methods_in_powers_of_ten": 2.7, "in_ωB97M-V": {"set_by": "the products' parting", "ΔH_kJ_per_mol": 665, "log10_of_the_prefactor_of_exp(−ΔH/RT)_per_s": 17.9}}, "400 °C": {"log10_of_the_rate_per_s": {"ωB97M-V": -33.8, "PBE0-D3(BJ)": -31.7, "r²SCAN-D4": -32.4, "ωB97M(2)": -33.6, "CCSD(T)": -33.9}, "spread_across_methods_in_powers_of_ten": 2.3, "in_ωB97M-V": {"set_by": "the products' parting", "ΔH_kJ_per_mol": 665, "log10_of_the_prefactor_of_exp(−ΔH/RT)_per_s": 17.9}}}, "species": [{"species": "SiH2F2", "name": "difluorosilane", "formula": "H2F2Si", "spin": "singlet", "starts_relaxed": {"by the learned potential": 16, "by DFT, until clearly higher": 3}, "in_PBE0-D3(BJ)": {"bonds_to_the_centre": [{"ligand": "H", "count": 2, "distances_Å": {"Si–H": 1.473}, "bond_order": 0.9, "relaxed_force_constant_N_per_m": 299, "ligand's_intrinsic_charge_e": -0.17}, {"ligand": "F", "count": 2, "distances_Å": {"Si–F": 1.586}, "bond_order": 0.68, "relaxed_force_constant_N_per_m": 554, "ligand's_intrinsic_charge_e": -0.56}], "angles_degrees": {"F–Si–F": [108], "F–Si–H": [108], "H–Si–H": [115]}, "centre's_charge_e": {"intrinsic": 1.46, "Bader": 3.05}, "dipole_moment_D": 1.51, "highest_filled_level_eV": -9.91, "orbital_gap_eV": 9.74, "zero_point_energy_kJ_per_mol": 59.9, "entropy_at_298_K_J_per_mol_K": 263, "strongest_harmonic_infrared_bands_[cm⁻¹,km/mol]": [[704, 121], [864, 68], [974, 400], [2279, 51], [2291, 134]], "atoms_Å": "Si 0.000 0.000 0.000; H 1.040 -0.848 -0.608; H 0.365 1.421 0.136; F -0.337 -0.572 1.440; F -1.311 -0.100 -0.886"}}, {"species": "SiH2F", "name": "fluorodihydridosilicon", "formula": "H2FSi", "spin": "doublet", "⟨S²⟩_in_ωB97M-V": 0.751, "starts_relaxed": {"by the learned potential": 16, "by DFT, until clearly higher": 3}, "in_PBE0-D3(BJ)": {"bonds_to_the_centre": [{"ligand": "H", "count": 2, "distances_Å": {"Si–H": 1.489}, "bond_order": 0.94, "relaxed_force_constant_N_per_m": 274, "ligand's_intrinsic_charge_e": -0.13}, {"ligand": "F", "count": 1, "distances_Å": {"Si–F": 1.604}, "bond_order": 0.71, "relaxed_force_constant_N_per_m": 506, "ligand's_intrinsic_charge_e": -0.56}], "angles_degrees": {"F–Si–H": [108], "H–Si–H": [111]}, "centre's_charge_e": {"intrinsic": 0.81, "Bader": 2.17}, "centre's_intrinsic_spin_population": 0.89, "dipole_moment_D": 1.2, "highest_filled_level_eV": -6.58, "orbital_gap_eV": 3.98, "zero_point_energy_kJ_per_mol": 45.8, "entropy_at_298_K_J_per_mol_K": 250, "strongest_harmonic_infrared_bands_[cm⁻¹,km/mol]": [[785, 59], [868, 114], [918, 80], [2169, 45], [2212, 144]], "atoms_Å": "Si 0.000 0.000 0.000; H -0.956 0.689 0.909; H -0.046 0.571 -1.374; F 1.479 0.228 0.578"}}, {"species": "F", "name": "fluorine atom", "formula": "F", "smiles": "[F]", "spin": "doublet", "⟨S²⟩_in_ωB97M-V": 0.752}], "run_times": ["search over shapes, conformers and spins, with the learned potential OrbMol-v2, 2 runs (4 to 5 atoms): 9 s each on 4 vCPUs (AMD EPYC).", "PBE0-D3(BJ) relaxations and vibrations, in the DFT code, 3 runs (1 to 5 atoms): 4 to 33 s each on 4 vCPUs (AMD EPYC).", "single points in four functionals, with PBE0's charges and bond orders, in the DFT code, 3 runs (1 to 5 atoms): 3 to 20 s each on 4 vCPUs (AMD EPYC).", "CCSD(T) in a triple-zeta basis, and MP2 in a quadruple-zeta one, in the DFT code, 3 runs (1 to 5 atoms): 4 to 12 s each on 4 vCPUs (AMD EPYC).", "PBE0-D3(BJ) single points of the two unrelaxed fragments, in the DFT code (4 atoms): 5 s on 4 vCPUs (AMD EPYC)."]}